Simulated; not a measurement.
{"formula": "Ni3Cr2O8", "space_group": "C222_1", "property": "refractive index and optical absorption", "method": {"name": "r²SCAN+U by independent particles, moved to HSE06's gap, without excitons, local fields, phonons or spin–orbit coupling", "program": "dft", "known_error": "We have no test on magnets, and in our tests on 54 other crystals with direct gaps over 1.2 eV, it missed the refractive index measured below the gap by 3% on average."}, "notes": ["HSE06 can hold up moments and open a false gap in a compound that is really a metal, as many with one d electron or a mixed valence are.", "The onsets share the error of HSE06's gap. In our tests on 44 magnetic insulators of 3d metals, HSE06 missed the measured gap, mostly an edge of absorption, by 0.7 eV on average, and was usually too wide.", "Coordinates of k are in the reciprocal axes of the conventional cell.", "The remaining notes are on the crystal's structure and ground state.", "In our tests on oxides, the gap in r²SCAN with a U missed measured ones by 0.5 eV on average, and was about as often too wide as too narrow.", "r²SCAN+U can choose the wrong magnetic order, or give one to a crystal that really has none.", "With a U, an order of the d orbitals can distort a crystal far more than it really does."], "caution": "Some of these results are doubtful; see the notes after them.", "values": {"refractive_index_at_long_wavelengths": 2.5, "electronic_permittivity": 6.24, "refractive_index_at_589_nm": 3.27, "refractive_index_at_589_nm_by_polarisation": {"along a": 3.59, "along b": 3.35, "along c": 2.84}, "birefringence_at_long_wavelengths": 0.093, "birefringence_at_589_nm": 0.757, "abbe_number": null, "onset_of_direct_absorption_at_1_per_μm_eV": 1.9, "onset_above_band_gap_eV": 0.21, "onset_of_direct_absorption_at_10_per_μm_eV": 1.98, "direct_absorption_at_589_nm_per_μm": 14, "efficiency_of_an_ideal_solar_cell_0.5_μm_thick_by_direct_absorption_percent": 17.9}, "structure": {"cell": {"a": 5.897, "b": 11.343, "c": 8.143}, "sites": [["Ni", "4a", 0.242, 0, 0], ["Ni", "4b", 0, 0.1321, 0.25], ["Ni", "4b", 0, 0.6268, 0.25], ["Cr", "8c", 0.248, 0.374, 0.1195], ["O", "8c", 0.0152, 0.3824, 0.001], ["O", "8c", 0.0169, 0.1192, 0.4991], ["O", "8c", 0.2428, 0.2509, 0.7336], ["O", "8c", 0.2478, 0.0002, 0.7516]], "relaxed_in": "r²SCAN+U (U = 2.4 eV on Ni and 1 eV on Cr)", "starting_structure": "a guess, made by putting other elements into another crystal's structure, and relaxing or resizing it with learned potentials"}, "ground_state": {"method": "r²SCAN+U", "program": "dft", "energy_above_hull_meV_per_atom": 67, "magnetic_order": "ferrimagnetic", "kind_of_order_is_decided_in_this_method": false}, "notes_on_the_results": {"notes": ["Every transition is moved up by 1.49 eV, which makes the least direct gap 1.89 eV, as in HSE06. The band gap in HSE06 is 1.69 eV, and without phonons nothing is absorbed between the two.", "The transition across r²SCAN+U's least direct gap, at a point near k = (0.29, 1, 0), is forbidden or nearly so: its Kane energy 2|p|²/m is under 0.01 eV. No transition at that point up to 3.0 eV higher has a mean Kane energy of 1 eV. But absorption is strong just above that gap, so the transition across the least direct gap doesn't describe the edge.", "The polarisations' onsets lie close together: their spread, from where one reaches 1 per μm to where all do, is 0.01 eV.", "Up to 9 eV, the mean ε₂, smoothed by 0.1 eV, has peaks of 6.4 at 2.2 eV, 4.7 at 3.7 eV and 6.5 at 5.6 eV.", "Light of 589 nm lies above the direct gap, so the index there is the real part of a complex one, which we haven't tested and which can change fast with the wavelength. The mean index doesn't rise from 656 nm to 486, where it is 3.20 and 1.70, so it has no Abbe number.", "Sunlight (AM1.5G) offers 22.9 mA/cm² above the band gap of 1.69 eV, of which a film 500 nm thick on a mirror, with no reflection at its front, absorbs 14.1 by direct transitions. With only the radiative loss of a perfect absorber with that gap, a film's efficiency would be 17.9%. That is as uncertain as the absorption near the edge.", "The shift exceeds the gap that it corrects, so the strength of the absorption near the edge is uncertain. Where that absorption is strong, the index is uncertain too, even at long wavelengths. In a magnet one shift for all transitions is crude, and those within an ion's own shell, which colour many such crystals, are missing.", "The remaining notes are on the crystal's structure and ground state.", "The crystal's relaxation began in space group Cmce with 26 atoms in the primitive cell, and didn't keep that symmetry.", "The magnetic order is undecided, since the lowest states are too close to rank with confidence."]}, "run_times": {"this_property": ["HSE06 single point with band energies (26 atoms, 32 k-points, bands at 3 k-points, spin-polarised): 5.8 min on 16 vCPUs (Intel Xeon).", "r²SCAN+U single point with independent-particle optics (26 atoms, 160 k-points, 80-point k-mesh for the optics, 246 bands, k·p interpolation between the k-points, spin-polarised): 2.5 min on 16 vCPUs (Intel Xeon).", "r²SCAN+U single point with independent-particle optics (26 atoms, 160 k-points, 1 k-point for the optics, 80 empty bands, spin-polarised): 3.3 min on 16 vCPUs (Intel Xeon).", "Together these used 3.1 vCPU-hours."]}}